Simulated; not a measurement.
{"formula": "Hf2Rh2Au", "space_group": "P4/mbm", "property": "orbital make-up of the electronic states", "method": {"name": "r²SCAN, with Löwdin's projections of the states", "program": "our DFT code", "known_error": "In our tests on 61 crystals, our DFT code and VASP agreed within 0.05 eV on a centre and 1 point on a share nine times in ten, but another choice of orbitals often changes a share by 10 to 60% of itself, and typically moves a centre by 0.1 eV, or by 0.3 for an early metal's d and 0.7 for a metal's p."}, "notes": ["Our DFT code projects the states on free atoms' orbitals, made orthogonal by Löwdin's method, and our own script averages over energy, so counts and shares are approximate.", "A shell's centre is the mean energy of the middle 80% of its filled states, over all its element's atoms, and its marks are the means around their 10% and 90% points. Its count includes its share of the bonds, so a formally empty shell has one too.", "Energies are from the Fermi level, and states are counted down to −12 eV, or −17 for Hf 5d. A shell may have gaps between its marks, so its centre is a mean and needn't be a level. Weight in a distant band can pull a mark far out, and the centre too.", "Densities of states are of both spins, and are converged to about 5%, except beside narrow peaks and in dips. Those at the Fermi level are averaged over about 0.1 eV, so beside a steep edge they take in its tail.", "The rest of the states lies in shells that aren't named, such as most elements' outer s, or in no orbital, as between the atoms. Most metals' empty p shells aren't projected on, so their neighbours' counts and shares take in part of that weight.", "These states are calculated without spin–orbit coupling, which would split Au 5d and Hf 5d."], "structure": {"cell": {"a": 7.455, "c": 3.169}, "sites": [["Hf", "4g", 0.1644, 0.6644, 0], ["Rh", "4h", 0.3645, 0.8645, 0.5], ["Au", "2b", 0, 0, 0.5]], "relaxed_in": "r²SCAN", "starting_structure": "a calculated one from the Alexandria database"}, "values": {"filled_shells": {"Hf 5d": {"electrons_per_atom": 2.9, "centre_eV": -2.95, "lower_mark_eV": -5.5, "upper_mark_eV": -0.4}, "Rh 4d": {"electrons_per_atom": 8.3, "centre_eV": -3.03, "lower_mark_eV": -4.9, "upper_mark_eV": -1.6}, "Au 5d": {"electrons_per_atom": 9.6, "centre_eV": -4.77, "lower_mark_eV": -5.7, "upper_mark_eV": -2.8}}, "states_at_the_fermi_level_per_eV_per_atom": 0.63, "mean_states_per_eV_per_atom_in_ranges_from_the_fermi_level": {"−1.5 to 0 eV": 0.49, "−0.3 to 0 eV": 0.59, "0 to 0.3 eV": 0.51, "0 to 1.5 eV": 0.55}, "shares_at_the_fermi_level_percent": {"Hf 5d": 57, "Rh 4d": 22, "Au 5d": 2, "the rest": 19}, "states_at_the_fermi_level_per_eV_per_atom_of_its_element": {"Hf 5d": 0.9, "Rh 4d": 0.34, "Au 5d": 0.063}}, "ground_state": {"method": "r²SCAN", "program": "our DFT code", "energy_above_hull_meV_per_atom": 75, "magnetic_order": "none"}, "notes_on_the_results": {"notes": ["Within 1.5 eV of the Fermi level the density of states, per eV and atom and averaged over about 0.1 eV, is highest (0.69) at +0.80 eV. Within 1.5 eV of the Fermi level it is lowest (0.34) at −1.40 eV."]}, "run_times": {"this_property": ["Our DFT code, r²SCAN single point with density of states (10 atoms, 275 k-points, 1,701-point k-mesh for the density of states): 38 s on 16 vCPUs (Intel Xeon)."]}}